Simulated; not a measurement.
{"formula": "BaAg2Bi2", "space_group": "I4/mmm", "property": "plasma frequency and Fermi velocity", "method": {"name": "r²SCAN+rVV10", "program": "The DFT code and BoltzTraP2 26.3.1", "known_error": "In our tests on 28 metals, its plasma frequencies missed the measured ones by 13% in the median and were mostly too high, most of all in the magnets Fe and FeSn, at 1.7 and 2.6 times the measured."}, "notes": ["BoltzTraP2 interpolated the bands from 153 irreducible k-points. The sums over the Fermi surface are at 300 K, without spin–orbit coupling. The plasma frequency is Drude's, unscreened. All electrons are taken to have one mean free path λ, which isn't calculated. Correlations that make electrons heavier are left out."], "caution": "The crystal's structure or ground state is in some doubt; see the notes after the results.", "values": {"plasma_frequency_eV": 3.04, "rms_fermi_velocity_1e5_m_per_s": 4.8, "resistivity_times_mean_free_path_1e-16_ohm_m2": 28.7, "lowest_plasma_frequency_eV": 2.79, "highest_plasma_frequency_eV": 3.16, "resistivity_times_mean_free_path_along_best_axis_1e-16_ohm_m2": 28.5, "resistivity_times_mean_free_path_along_worst_axis_1e-16_ohm_m2": 29.2}, "structure": {"cell": {"a": 4.842, "c": 12.554}, "sites": [["Ba", "2a", 0, 0, 0], ["Ag", "4d", 0, 0.5, 0.25], ["Bi", "4e", 0, 0, 0.3765]], "relaxed_in": "r²SCAN+rVV10", "starting_structure": "a calculated one from the Alexandria database"}, "ground_state": {"method": "r²SCAN+rVV10", "program": "dft", "energy_above_hull_meV_per_atom": 66, "magnetic_order": "none"}, "notes_on_the_results": {"notes": ["The plasma frequency is 3.16 eV in the ab plane and 2.79 along c, with a root mean square of 3.04. On their own k-mesh, these sums have 0.45 states per eV and atom at the Fermi level.", "The resistivity times λ is 28.5 × 10⁻¹⁶ Ω m² in the ab plane and 29.2 along c, with a harmonic mean of 28.7.", "The remaining notes are on the crystal's structure and ground state.", "Another structure of this formula, one from OQMD in space group P4/nmm, lies 47 meV per atom below the crystal."]}, "run_times": {"this_property": ["r²SCAN+rVV10 single point with band energies, 2 runs (5 atoms, 288 k-points): 12 s (bands at 60 k-points) and 15 s (bands at 153 k-points) on 4 vCPUs (Intel Xeon).", "r²SCAN+rVV10 single point with band energies (5 atoms, 288 k-points, bands at 320 k-points): 8 s on 16 vCPUs (Intel Xeon).", "BoltzTraP2, band interpolation and Boltzmann transport, 2 runs (5 atoms, 4 bands): 6 s (153 irreducible k-points) and 8 s (60 irreducible k-points) on 4 vCPUs (AMD EPYC).", "Together these used 4.9 vCPU-minutes."]}}